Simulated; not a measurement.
{"formula": "Al4C2SeS", "space_group": "I-4", "property": "pair of antisites", "of": {"defect": "C and S on each other's sites", "charge": 0}, "method": {"name": "r²SCAN supercell, relaxed in a fixed cell", "program": "dft", "known_error": "It wasn't checked against measurement; in our tests larger cells changed it by up to 0.52 eV, and may change it by more where the two atoms aren't neighbours or leave their sites."}, "notes": ["Two nearby atoms of unlike elements, from among C and S, were exchanged in a supercell of 64 atoms that repeats every 10.2 Å, and all atoms were relaxed in the fixed cell.", "Only the neutral defect was calculated, though in a crystal with a gap a charged one may cost less.", "An element's sites are numbered in the order in which the structure lists them.", "The remaining notes are on the crystal's structure and ground state.", "The gap in r²SCAN is typically 20 to 30% too narrow, by our tests."], "values": {"energy_to_exchange_two_nearby_atoms_eV": 1.73}, "structure": {"cell": {"a": 5.099, "c": 9.741}, "sites": [["Al", "8g", 0.1685, 0.2448, 0.1273], ["C", "2a", 0, 0, 0], ["C", "2c", 0, 0.5, 0.25], ["Se", "2b", 0, 0, 0.5], ["S", "2d", 0, 0.5, 0.75]], "relaxed_in": "r²SCAN", "starting_structure": "a calculated one from the Open Quantum Materials Database"}, "ground_state": {"method": "r²SCAN", "program": "dft", "energy_above_hull_meV_per_atom": 8, "magnetic_order": "none"}, "notes_on_the_results": {"notes": ["The cheapest pair is C2–S (3.61 Å), whose exchange takes 1.73 eV.", "The mean distance to the atoms that were nearest to each site goes from 1.96 to 2.37 Å with S on C2's site (4 Al, which end at 2.33 to 2.50 Å) and from 2.42 to 2.01 Å with C on S's site (4 Al). The distances that shorten by 0.4 Å or more, to under 3.6 Å, are 1 Al–C from 2.42 to 1.94 Å, 4 Al–Al from 3.81 to 3.21 Å, 1 Al–Al from 4.20 to 3.26 Å and 1 Al–Al from 4.20 to 3.56 Å. One Al atom moves by 0.7 Å.", "The crystal's gap in r²SCAN is 1.87 eV, and the swap leaves no level deep in it, and no free electrons or holes. Its filled levels lie up to about 0.1 eV above the valence band.", "A learned potential (PET-OMat) gave DFT its first guesses, and found no other low minimum by pushing the atoms around this pair, leaving aside any in which it goes back. Also relaxed: C1–S (3.53 Å), 0.24 eV higher. The relaxation kept any symmetry that the pair has, which may be all that stops its atoms from going back."]}, "run_times": {"this_property": ["The learned potential PET-OMat, relaxations of a supercell with an antisite pair (64 atoms, 2 defect positions): 30 s on 16 vCPUs (AMD EPYC).", "r²SCAN relaxation in a fixed cell, 3 runs (64 atoms, 9 k-points): from 21 s to 31 s (both of those: 4 steps) on 16 vCPUs (AMD EPYC), summing to 75 s.", "r²SCAN single point, 5 runs (64 atoms): from 22 s (16 k-points) to 31 s (9 k-points, spin-polarised) on 16 vCPUs (AMD EPYC), summing to 2.2 min.", "r²SCAN single point, 2 runs (8 atoms): 6 s (72 k-points) and 8 s (128 k-points) on 4 vCPUs (AMD EPYC).", "Together these used 64 vCPU-minutes.", "Its runs, timed or not, include those on the perfect crystal."]}}